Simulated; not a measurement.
{"step": "CHCC* → CHC* + C*", "face": "Ru(10-11)", "about": "Part of a network of reactions for the thermal atomic layer deposition of Ru on itself. The slab was cut from the crystal at rev-vdW-DF2's lattice (a = 2.711, c = 4.276 Å), and is 6.5 Å thick, with its lowest 50% of atoms held. In rev-vdW-DF2 its surface energy is 10% above that of the lowest face that was tried, (0001). In rev-vdW-DF2's tests of this slab with Cl, CO and an adatom, a finer k-mesh than the energies' moved an energy of adsorption by up to 0.02 eV (1.0%), a wider cell (where the site was the same) by 0.008 eV (0.4%), and more held layers by 0.09 eV (4.8%), where the percentages are of those energies' mean size.", "method": "Plane-wave PAW DFT in our DFT code. rev-vdW-DF2 made the structures and vibrations, from starts that learned potentials proposed, and r²SCAN+rVV10, optB88-vdW and RPBE are single points on those structures. optB88-vdW is close kin to rev-vdW-DF2, so their agreement shows little, and RPBE has no dispersion, so it binds large fragments too weakly. A star marks what is adsorbed. Each fragment is alone in its cell on a clean face, where a film that grows is crowded and rough. Energies are electronic, with no zero-point energy unless they say so. The slab is Ru56, with its lowest 28 atoms held, in a cell of 0.93 nm² by 22.5 Å, with a dipole correction. Its k-mesh is 2×2 shifted for structures and 3×3 for energies, which are extrapolated from a Gaussian smearing of 0.2 eV. Each energy had a search for lower electronic states. rev-vdW-DF2's also tested for a magnet, and the other methods have spin only where it found one. Wavenumbers are with the slab held still, so by the reduced mass the stretch of a bond to one of its atoms is too low, by up to about half where that atom is much the lighter. Reactants and products are each at their lowest found, and apart, from runs that aren't among those timed here. Atoms count as bonded within 1.22 times the sum of their covalent radii plus 0.1 Å, and hollows of different stacking aren't told apart.", "search": "The learned potential PET-MAD began 18 scans and 40 guesses with the bonds half made, and refined the lowest, which it also tried at 24 other places. Another learned potential climbed from 32 copies of the lowest tops. DFT tried 2 of the lowest paths, and a lower one may exist. Moves between sites and conformers are taken to be faster than the step. One calculator jumped between all these structures, which is the likely cause of any warning on its trajectory's energy.", "known_errors": ["Against 15 barriers of small molecules on Ru, Rh, Ir and NiAl, derived from measurements (three are those of functionals that match molecular beams, one of them RPBE), the mean absolute error was 0.41 eV (46% of the mean size) in rev-vdW-DF2, 0.50 (55%) in r²SCAN+rVV10, 0.35 (39%) in optB88-vdW and 0.16 (18%) in RPBE. On average rev-vdW-DF2 put the 7 from the gas 0.56 eV (77%) too low, the 5 splittings on the surface 0.29 eV (31%) too low and the 3 recombinations 0.28 eV (22%) too high. In rev-vdW-DF2, 29 differences between them of over 0.2 eV (0.87 on average) were 58% off, and 86% had the right sign. So rev-vdW-DF2 missed our pass mark (0.2 eV and 25%, with differences under 50% off and 85% right in sign). RPBE met it. Trends between faces are barely tested. No measured case had a halogen, a precursor or a large ligand, or was on Mo or a silicide.", "A random 162 steps were searched again on PET-MAD alone, about three times as hard and from another seed. In rev-vdW-DF2 its top was over 0.1 eV lower (about 14% of a typical barrier) in 24, and that much higher in 11. Only 10 of the lower ones were converged saddles that lead to the products, and those were at most 0.5 eV lower.", "As a test of the program alone, VASP made r²SCAN+rVV10 single points on the same structures for 1099 steps of smaller fragments without spin. Its barriers differed from our DFT code's by a mean 0.004 eV (0.6% of their mean size), and by at most 0.03."], "outcome": "The top is a saddle that was converged on DFT's forces, with a negative curvature along its mode. DFT relaxations from its two sides gave the structures before and after it. Those could stop at 0.05 eV/Å, so either may be a shelf and no true minimum.", "top_above_the_reactants_eV": {"rev-vdW-DF2": 0.91, "r²SCAN+rVV10": 0.87, "optB88-vdW": 1.04, "RPBE": 0.96, "range": "0.17 eV, 18% of their mean size (0.17 eV without RPBE)"}, "reaction_energy_eV": {"rev-vdW-DF2": -0.85, "r²SCAN+rVV10": -0.99, "optB88-vdW": -0.73, "RPBE": -0.79, "range": "0.26 eV, 31% of their mean size (0.26 eV without RPBE)", "signs": "agree"}, "rates": {"about": "By transition-state theory, at kT/h over the highest in free energy of the top and the two sides, with no tunnelling, diffusion or count of equivalent paths. Where two fragments meet, a constant is per site, and is to be multiplied by both coverages. The adsorbate's atoms vibrate harmonically on a rigid slab, with imaginary modes and those under 50 cm⁻¹ raised to that, which understates the entropy of what is loosely bound.", "°C": [200, 300, 400], "forward": {"rev-vdW-DF2_zero_point_change_to_the_top_eV": -0.06, "rev-vdW-DF2_prefactor_over_the_top_at_300_°C_per_s": "6.9e+12", "log10_rate_constant_per_s": {"rev-vdW-DF2": [3.7, 5.3, 6.5], "r²SCAN+rVV10": [4.2, 5.7, 6.8], "optB88-vdW": [2.4, 4.3, 5.6], "RPBE": [3.2, 4.9, 6.1], "range": [1.8, 1.4, 1.2], "range_without_RPBE": [1.8, 1.4, 1.2]}}, "backward": {"rev-vdW-DF2_zero_point_change_to_the_top_eV": -0.02, "rev-vdW-DF2_prefactor_over_the_top_at_300_°C_per_s": "6.8e+12", "log10_rate_constant_per_s": {"rev-vdW-DF2": [-5.7, -2.5, -0.2], "r²SCAN+rVV10": [-6.8, -3.3, -0.9], "optB88-vdW": [-5.8, -2.5, -0.2], "RPBE": [-5.6, -2.3, -0.1], "range": [1.2, 1.0, 0.8], "range_without_RPBE": [1.1, 0.8, 0.7]}}}, "in_rev-vdW-DF2": {"apart": {"CHCC*": "C to 4 Ru; C to 2 Ru (×2)", "C*": "C to 5 Ru", "CHC*": "C to 4 Ru; C to 2 Ru"}, "along_the_path": {"before": {"eV_against_the_top_on_the_structures_mesh": -0.95, "parting_C1–C2_Å": 1.36, "bonded": "C to 4 Ru; C to 2 Ru (×2)"}, "top": {"eV_against_the_top_on_the_structures_mesh": 0.0, "parting_C1–C2_Å": 1.82, "bonded": "C to 5 Ru; C to 3 Ru (×2)"}, "after": {"eV_against_the_top_on_the_structures_mesh": -0.55, "parting_C1–C2_Å": 2.55, "bonded": "C to 5 Ru; C to 3 Ru (×2)"}}, "at_the_top": {"bonds_to_the_slab_Å": {"C1–Ru(s)": [2.04, 2.05, 2.08, 2.08, 2.44], "C2–Ru(s)": [2.01, 2.14, 2.18], "C3–Ru(s)": [2.14, 2.16, 2.53]}, "own_bonds_Å": {"C1–C2": 1.82, "C2–C3": 1.39, "C3–H4": 1.09}, "bader_charge_e": -1.24, "bader_charges_e": {"C1": -0.65, "C2": -0.37, "C3": -0.33, "H4": 0.11}, "work_function_eV": {"clean": 5.2, "with_it": 4.98}, "d_band_centre_of_the_bonded_atoms_when_clean_eV": -1.44, "largest_move_of_a_slab_atom_Å": 0.17, "wavenumbers_cm-1": "438i 233 301 341 428 449 481 533 676 882 1255 3073", "structure_Å": "C1 0.00 0.00 0.48; C2 1.68 0.07 1.18; C3 2.42 -1.04 1.55; H4 2.53 -1.52 2.53; Ru(s) -0.26 0.00 -1.94; Ru(s) 1.29 1.49 -0.19; Ru(s) 1.27 -1.50 -0.22; Ru(s) -1.43 1.39 0.04; Ru(s) -1.44 -1.40 0.04; Ru(s) 3.54 -0.02 0.04; Ru(s) 3.51 -2.75 0.04"}}, "run_times": ["a search for a fragment's poses with the learned potential PET-MAD (60 atoms): 502 s on 16 vCPUs (Intel Xeon).", "a search for a step's saddles with the learned potential PET-MAD (60 atoms): 499 s on 16 vCPUs (Intel Xeon).", "rev-vdW-DF2 search for a saddle and its ends in our DFT code, with the learned potential PET-MAD choosing the steps (60 atoms): 1,444 s on 16 vCPUs (Intel Xeon).", "rev-vdW-DF2 relaxation of a slab in our DFT code (56 atoms): 27 s on 16 vCPUs (AMD EPYC).", "rev-vdW-DF2 single point on a slab in our DFT code, with a search for lower electronic states, 3 runs (56 to 60 atoms): 19 to 218 s each on 16 vCPUs (AMD EPYC).", "r²SCAN+rVV10 single point on a slab in our DFT code, with a search for lower electronic states, 2 runs (56 to 60 atoms): 134 to 367 s each on 16 vCPUs (AMD EPYC, Intel Xeon).", "optB88-vdW single point on a slab in our DFT code, with a search for lower electronic states, 2 runs (56 to 60 atoms): 45 to 51 s each on 16 vCPUs (AMD EPYC, Intel Xeon).", "RPBE single point on a slab in our DFT code, with a search for lower electronic states, 2 runs (56 to 60 atoms): 54 to 65 s each on 16 vCPUs (Intel Xeon).", "searches for saddles and their ends with a learned potential, and not DFT (60 atoms): 10 s on one shared H100.", "rev-vdW-DF2 force constants of an adsorbate by finite differences in our DFT code (60 atoms): 943 s on 16 vCPUs (Intel Xeon)."]}